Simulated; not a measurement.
{"formula": "Tl2NiPdCl6", "space_group": "Fm-3m", "property": "relaxed structure and formation energy", "method": {"name": "r²SCAN+U (U = 2.4 eV on Ni)", "program": "our DFT code", "known_error": "On oxides and halides with a U in our tests, it missed measured formation enthalpies by 0.03 eV per atom and volumes by 1% on average. Its competing phases and elements may have used any of our builds. Put on one zero, their energies agreed within 0.13 meV per atom in nine of ten, but about one magnetic run in fifty ended in another state."}, "notes": ["A learned potential took the relaxation's first steps, and DFT finished it. No distortion of lower symmetry was looked for, except any that an order of spins or orbitals brings, so the crystal may be unstable against one.", "The values with spin–orbit coupling rest on a further run, with no atom moved and the spins started along c. All the others leave it out. In our tests on six compounds, our DFT code and VASP differed by 0.01 eV per atom on average in the coupling's effect on the formation energy.", "The hull is built from a list of measured and predicted phases of these elements, in the same method. Most of those were relaxed by a learned potential and then loosely by DFT, which in a few left the potential's cell as it was.", "The energies of the metals with a U, and of O₂, F₂ and Cl₂, each have a shift that is fitted to measured formation enthalpies.", "Our list of phases has no other structure of this formula, so none was compared.", "r²SCAN+U can choose the wrong magnetic order, or give one to a crystal that really has none."], "caution": "Some of these results are doubtful; see the notes after them.", "values": {"formation_energy_eV_per_atom": -0.948, "energy_above_hull_meV_per_atom": 59, "band_gap_eV": 0.6, "gap_is_direct": false, "least_direct_gap_eV": 1.02, "density_g_per_cm3": 5.54, "volume_Å3_per_atom": 23.58, "magnetic_order": "ferrimagnetic", "kind_of_order_is_decided_in_this_method": true, "net_moment_μB_per_formula_unit": 0.0, "formation_energy_with_spin_orbit_eV_per_atom": -0.91, "band_gap_with_spin_orbit_eV": 0.58, "dimensions_of_bonding": 3, "is_polar": false, "nearest_neighbours_Å": {"Ni–Cl": 2.4, "Pd–Cl": 2.5, "Tl–Cl": 3.47}, "neighbours": {"Tl": "12 Cl at 3.47 Å [TlCl₁₂ cuboctahedron]", "Ni": "6 Cl at 2.40 Å [NiCl₆ octahedron]", "Pd": "6 Cl at 2.50 Å [PdCl₆ octahedron]", "Cl": "1 Ni at 2.40 Å, 1 Pd at 2.50 Å (Ni–Cl–Pd 180°) and 4 Tl at 3.47 Å"}, "lowest_mixture_of_other_formulas": [{"formula": "Tl2PdCl4", "space_group": "P4/mmm", "share_of_atoms": 0.7, "formation_energy_eV_per_atom": -0.992, "structure_is_from": "the Materials Project"}, {"formula": "NiCl2", "space_group": "R-3m", "share_of_atoms": 0.3, "formation_energy_eV_per_atom": -1.044, "structure_is_from": "the Materials Project"}], "energy_above_that_mixture_meV_per_atom": 59}, "structure": {"cell": {"a": 9.807}, "sites": [["Tl", "8c", 0.25, 0.25, 0.25], ["Ni", "4a", 0, 0, 0], ["Pd", "4b", 0.5, 0.5, 0.5], ["Cl", "24e", 0.2448, 0, 0]], "relaxed_in": "r²SCAN+U (U = 2.4 eV on Ni)", "before_relaxation": {"source": "a calculated one from the Open Quantum Materials Database", "space_group": "Fm-3m", "cell": {"a": 9.717}, "sites": [["Tl", "8c", 0.25, 0.25, 0.25], ["Ni", "4a", 0, 0, 0], ["Pd", "4b", 0.5, 0.5, 0.5], ["Cl", "24e", 0.2432, 0, 0]]}}, "notes_on_the_results": {"notes": ["Through its 12 Cl, Tl shares faces with 6 Tl, 4 Ni and 4 Pd, and corners with 12 Tl. Through its 6 Cl, Ni shares faces with 8 Tl, and corners with 6 Pd. Through its 6 Cl, Pd shares faces with 8 Tl, and corners with 6 Ni.", "The formation energy is relative to hcp Tl, Ni's fitted energy, fcc Pd (ferromagnetic in r²SCAN, unlike the real metal; the moments lower that metal by about 10 meV per Pd atom) and Cl₂'s fitted energy.", "Occupations of the d shells' natural orbitals, out of 1 for each spin, with U = 2.4 eV on Ni: Ni, majority 1.00 × 3, 0.98 × 2 and minority 1.00 × 3, 0.21 × 2.", "The band gap runs from the top of the valence bands at L in the spin of the negative moments to the bottom of the conduction bands at X in the other. The least direct gap within one spin lies at X.", "The crystal has moments on Pd, which has no U, and in our tests on such compounds the gap in r²SCAN+U was typically a third of HSE06's."]}, "run_times": {"relaxation_and_ground_state": ["The learned potential PET-OMat, first guess at the structure, which DFT may not use (10 atoms): 10 s on 4 vCPUs (AMD EPYC).", "Our DFT code, r²SCAN+U single point (10 atoms, 4×4×4 k-mesh, spin-polarised): 21 s on 4 vCPUs (Intel Xeon).", "Our DFT code, r²SCAN+U relaxation, 2 runs (10 atoms, spin-polarised): 8 s (6×6×6 k-mesh, 2 steps) and 29 s (5×5×5 k-mesh, 5 steps) on 16 vCPUs.", "Our DFT code, r²SCAN+U single point, 8 runs: from 5 s (10 atoms, 5×5×5 k-mesh, spin-polarised, light settings) to 27 s (20 atoms, 54 k-points, spin-polarised, light settings) on 4 vCPUs, summing to 1.8 min.", "Our DFT code, r²SCAN+U single point, 2 runs (spin-polarised, light settings): 6 s (20 atoms, 64 k-points) and 20 s (40 atoms, 3×3×3 k-mesh) on 16 vCPUs.", "Our DFT code, r²SCAN+U single point with band energies, 3 runs (10 atoms, spin-polarised): from 7 s (4×4×4 k-mesh, bands at 12 k-points) to 26 s (6×6×6 k-mesh, bands at 30 k-points) on 4 vCPUs, summing to 52 s.", "Our DFT code, r²SCAN+U+SOC single point with band energies (10 atoms, 4×4×4 k-mesh, bands at 12 k-points): 17 s on 16 vCPUs (Intel Xeon).", "Together these used 34 vCPU-minutes."]}}